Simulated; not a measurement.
{"material": "amorphous La₂Si₂O₇ on 4H-SiC", "family": "amorphous insulators on GaN and silicon carbide", "design": {"channel": "4H-SiC", "host": "La", "guest": "Si", "share": 0.5, "nitrogen": 0}, "what": "one cell of amorphous La₂Si₂O₇", "formula": "La18O63Si18", "method": "Quenched from the melt with the learned potential PET-MAD, which also gave the vibrations, and relaxed with its cell in r²SCAN (our DFT code). The gap with vibrations is from one snapshot, so its difference from the gap at rest is noisy. A gap is at Γ. It passes over one filled level for every 20 anions, and up to as many empty ones that are spread over fewer than ten atoms. The optical permittivity is from r²SCAN in VASP.", "check_against_measurements": {"summary": "Barriers for holes were compared with 18 photoemission values from three groups, mostly of simple oxides on GaN. A change of insulator within one group's values was 0.63 eV off, against 1.03 eV for predicting no change, but among the metal oxides alone it was hardly better than predicting no change. Barriers for electrons failed the same check (1.6 eV off, no better than no change), and oxynitrides, the interface's own dipole and the other properties are unchecked.", "properties": {"barrier for holes": {"bar": "missed, with an error in a change of 0.63 eV, where 0.5 was allowed and predicting no change gives 1.03", "least_change_taken_as_resolved": "0.65 eV"}}, "failed": {"barrier for electrons": "an error in a change of 1.63 eV, against a bar of 0.50 and 1.60 for predicting no change"}}, "known_limit": "Against 12 measured cases on GaN and SiC, ten of this method's conduction edges were within about 0.8 eV, as often high as low. MgO's was about 3 eV too low, and that of an oxide of Al and Ti 1.5 eV too high. So a change in the barrier for electrons between insulators was no better than predicting none.", "caveats": ["By our own rule, a cell is partly crystallised if its cations' strongest Bragg peak is over half a perfect crystal's. Glassy ones have 0.15 to 0.4 of it, and some lie between.", "The hybrid's gaps of these glasses can miss those of real films by about 2 eV either way. Silica's is 9.9 eV against a measured 8.9 (Afanas'ev and Stesmans, 2000), and MgO's barriers on GaN are 2.3 eV for holes and 0.1 for electrons, against a measured 1.2 and 2.8 (Supardan and colleagues, 2019)."], "quench_ps": 13.8, "partly_crystallised": false, "density_g_cm3": 4.462, "optical_permittivity_zz": 3.217, "gap_ev": {"r2scan": 4.658, "hse06": 5.795, "dielectric_dependent_pbe0": 7.106, "dielectric_dependent_pbe0_with_vibrations": 6.799}, "cations": {"La": {"anions_around": 6.889, "median_bond_angstrom": 2.502}, "Si": {"anions_around": 4.0, "median_bond_angstrom": 1.63}}, "largest_force_left_ev_angstrom": 0.048, "structure_from_learned_potential": {"lattice_angstrom": [[11.426, 0.0, 0.0], [0.0, 11.426, 0.0], [0.0, 0.0, 11.426]], "sites_fractional": [["O", 0.1723, 0.0401, 0.7011], ["La", 0.0315, 0.7813, 0.1596], ["La", 0.1152, 0.0578, 0.3591], ["La", 0.2355, 0.6507, 0.8811], ["O", 0.104, 0.5044, 0.87], ["O", 0.2057, 0.4284, 0.6009], ["O", 0.9279, 0.7367, 0.8555], ["La", 0.06, 0.4595, 0.065], ["La", 0.6566, 0.6852, 0.1646], ["Si", 0.6493, 0.1007, 0.0007], ["O", 0.614, 0.9623, 0.987], ["O", 0.7158, 0.5388, 0.294], ["La", 0.4982, 0.0663, 0.2847], ["Si", 0.2888, 0.8558, 0.4501], ["O", 0.7557, 0.3192, 0.8042], ["O", 0.5952, 0.1698, 0.8833], ["O", 0.9939, 0.0792, 0.5677], ["O", 0.4086, 0.0005, 0.0874], ["Si", 0.1369, 0.9006, 0.6743], ["O", 0.8009, 0.348, 0.3696], ["Si", 0.509, 0.903, 0.0661], ["La", 0.0192, 0.4531, 0.6933], ["O", 0.7911, 0.1117, 0.9936], ["O", 0.4059, 0.6382, 0.7814], ["O", 0.9698, 0.6587, 0.6344], ["Si", 0.2736, 0.3134, 0.5516], ["O", 0.0966, 0.045, 0.9501], ["Si", 0.8385, 0.4677, 0.2963], ["O", 0.2028, 0.7934, 0.0354], ["La", 0.1455, 0.4863, 0.3757], ["O", 0.1592, 0.3399, 0.2235], ["O", 0.2826, 0.5336, 0.0541], ["Si", 0.8894, 0.2704, 0.4519], ["O", 0.5802, 0.7341, 0.5829], ["O", 0.5509, 0.8681, 0.1973], ["O", 0.0549, 0.237, 0.7336], ["O", 0.3599, 0.7447, 0.4998], ["La", 0.2836, 0.9526, 0.929], ["O", 0.8461, 0.5186, 0.8628], ["O", 0.3642, 0.2637, 0.6483], ["O", 0.4347, 0.4116, 0.932], ["O", 0.4947, 0.5386, 0.134], ["Si", 0.0962, 0.1483, 0.6333], ["O", 0.6094, 0.0542, 0.5269], ["O", 0.8853, 0.4082, 0.1764], ["O", 0.7821, 0.826, 0.4201], ["La", 0.4454, 0.4475, 0.7328], ["O", 0.9939, 0.8865, 0.6933], ["O", 0.7174, 0.6912, 0.9563], ["La", 0.9332, 0.1183, 0.8507], ["O", 0.9847, 0.3438, 0.5192], ["O", 0.0474, 0.0833, 0.1692], ["Si", 0.6398, 0.1938, 0.5203], ["O", 0.999, 0.2423, 0.0129], ["O", 0.1859, 0.1957, 0.5331], ["O", 0.7895, 0.7952, 0.6761], ["O", 0.9701, 0.9136, 0.3281], ["O", 0.4773, 0.5359, 0.5347], ["O", 0.5986, 0.2394, 0.6555], ["La", 0.4859, 0.4463, 0.3438], ["O", 0.7626, 0.024, 0.3029], ["O", 0.6272, 0.5258, 0.7782], ["O", 0.925, 0.6286, 0.0523], ["O", 0.3837, 0.3436, 0.1547], ["O", 0.8054, 0.4753, 0.6415], ["Si", 0.8288, 0.8985, 0.3042], ["Si", 0.4863, 0.6738, 0.4948], ["Si", 0.2701, 0.2599, 0.1843], ["Si", 0.9215, 0.7615, 0.7159], ["O", 0.3186, 0.5565, 0.3249], ["La", 0.8407, 0.1915, 0.1859], ["Si", 0.4034, 0.4559, 0.0596], ["O", 0.304, 0.1519, 0.2689], ["La", 0.5636, 0.754, 0.7978], ["O", 0.5685, 0.2467, 0.4136], ["La", 0.8072, 0.9772, 0.5599], ["O", 0.6169, 0.1525, 0.1282], ["La", 0.4237, 0.0608, 0.6371], ["O", 0.1153, 0.6147, 0.2104], ["O", 0.4337, 0.939, 0.7797], ["La", 0.328, 0.6954, 0.194], ["O", 0.3194, 0.3443, 0.4241], ["O", 0.4615, 0.7887, 0.9972], ["O", 0.2267, 0.2001, 0.0581], ["O", 0.7591, 0.0932, 0.7401], ["O", 0.7835, 0.2008, 0.525], ["O", 0.1986, 0.8256, 0.7722], ["Si", 0.6774, 0.2038, 0.7719], ["O", 0.1752, 0.8789, 0.5394], ["O", 0.3662, 0.9758, 0.4553], ["O", 0.9508, 0.1831, 0.3594], ["Si", 0.0956, 0.1445, 0.0523], ["Si", 0.7502, 0.4623, 0.7701], ["La", 0.7711, 0.6404, 0.5091], ["O", 0.8193, 0.8169, 0.1889], ["O", 0.2318, 0.846, 0.3211], ["O", 0.5331, 0.6701, 0.36], ["O", 0.9257, 0.5471, 0.3743], ["Si", 0.8486, 0.6454, 0.9356]]}, "structure_after_r2scan": {"lattice_angstrom": [[11.584, 0.043, 0.113], [0.043, 11.198, -0.074], [0.113, -0.074, 11.516]], "sites_fractional": [["O", 0.181, 0.0447, 0.6931], ["La", 0.0259, 0.7876, 0.1568], ["La", 0.1144, 0.0512, 0.3597], ["La", 0.2036, 0.6437, 0.8643], ["O", 0.1029, 0.4688, 0.8727], ["O", 0.2016, 0.4295, 0.6104], ["O", 0.8699, 0.7649, 0.8403], ["La", 0.064, 0.4511, 0.0659], ["La", 0.6431, 0.6915, 0.1707], ["Si", 0.6487, 0.1064, 0.995], ["O", 0.6087, 0.9661, 0.9877], ["O", 0.7139, 0.5429, 0.286], ["La", 0.4944, 0.0798, 0.2885], ["Si", 0.2905, 0.8547, 0.4547], ["O", 0.7621, 0.3269, 0.7901], ["O", 0.606, 0.1723, 0.8738], ["O", 0.0041, 0.0685, 0.5529], ["O", 0.4072, 0.0093, 0.0952], ["Si", 0.1476, 0.9022, 0.6775], ["O", 0.8053, 0.3536, 0.3582], ["Si", 0.5098, 0.9131, 0.0767], ["La", 0.0117, 0.4398, 0.6995], ["O", 0.7893, 0.1079, 0.988], ["O", 0.3932, 0.6265, 0.806], ["O", 0.0349, 0.6582, 0.7058], ["Si", 0.2712, 0.3153, 0.5545], ["O", 0.1087, 0.042, 0.9417], ["Si", 0.8385, 0.4761, 0.2858], ["O", 0.1982, 0.7878, 0.0254], ["La", 0.1424, 0.4947, 0.3807], ["O", 0.1568, 0.3438, 0.2328], ["O", 0.2799, 0.5208, 0.0454], ["Si", 0.8921, 0.2753, 0.4394], ["O", 0.5743, 0.7358, 0.6082], ["O", 0.5545, 0.8858, 0.2065], ["O", 0.0359, 0.2231, 0.7291], ["O", 0.3622, 0.7476, 0.5129], ["La", 0.2924, 0.9488, 0.934], ["O", 0.843, 0.5275, 0.8567], ["O", 0.3632, 0.2593, 0.644], ["O", 0.4498, 0.3941, 0.943], ["O", 0.4832, 0.5407, 0.1393], ["Si", 0.0948, 0.1435, 0.6274], ["O", 0.616, 0.0547, 0.5189], ["O", 0.8815, 0.42, 0.1628], ["O", 0.7505, 0.8299, 0.398], ["La", 0.4447, 0.4348, 0.7478], ["O", 0.0086, 0.8947, 0.7153], ["O", 0.7124, 0.6798, 0.9785], ["La", 0.9362, 0.0905, 0.8534], ["O", 0.9819, 0.3522, 0.5092], ["O", 0.0675, 0.041, 0.1635], ["Si", 0.6451, 0.1966, 0.5154], ["O", 0.9942, 0.2217, 0.0328], ["O", 0.1793, 0.2032, 0.531], ["O", 0.8483, 0.7782, 0.6144], ["O", 0.9506, 0.9114, 0.3371], ["O", 0.4676, 0.5331, 0.5541], ["O", 0.6058, 0.2403, 0.6523], ["La", 0.4753, 0.4531, 0.351], ["O", 0.7596, 0.034, 0.2883], ["O", 0.6228, 0.5276, 0.7815], ["O", 0.9484, 0.6468, 0.0198], ["O", 0.3798, 0.3395, 0.1624], ["O", 0.8047, 0.4992, 0.6378], ["Si", 0.8156, 0.9013, 0.2923], ["Si", 0.4841, 0.673, 0.5194], ["Si", 0.2648, 0.259, 0.1918], ["Si", 0.9405, 0.7624, 0.7161], ["O", 0.3136, 0.5691, 0.3314], ["La", 0.8304, 0.198, 0.1784], ["Si", 0.4023, 0.4483, 0.0624], ["O", 0.2967, 0.1508, 0.2765], ["La", 0.5503, 0.7419, 0.8199], ["O", 0.5729, 0.2551, 0.4141], ["La", 0.8197, 0.9758, 0.538], ["O", 0.6154, 0.1645, 0.1204], ["La", 0.4357, 0.0536, 0.6404], ["O", 0.1135, 0.6162, 0.2065], ["O", 0.4428, 0.9376, 0.7894], ["La", 0.3126, 0.6907, 0.1785], ["O", 0.3165, 0.35, 0.428], ["O", 0.465, 0.7896, 0.0189], ["O", 0.2205, 0.1992, 0.0672], ["O", 0.772, 0.0929, 0.7291], ["O", 0.7873, 0.2055, 0.514], ["O", 0.22, 0.8317, 0.7691], ["Si", 0.6896, 0.2054, 0.763], ["O", 0.1726, 0.871, 0.5407], ["O", 0.364, 0.9785, 0.4616], ["O", 0.9527, 0.184, 0.3466], ["Si", 0.0983, 0.1277, 0.0571], ["Si", 0.749, 0.4734, 0.764], ["La", 0.7482, 0.6422, 0.4887], ["O", 0.8176, 0.8194, 0.1754], ["O", 0.2375, 0.8428, 0.3265], ["O", 0.5471, 0.6627, 0.391], ["O", 0.9212, 0.5588, 0.3631], ["Si", 0.8423, 0.6549, 0.9319]]}, "run_times": ["r²SCAN and HSE06 on the channel's crystal in our DFT code (8 atoms): 8 s on 16 vCPUs (Intel Xeon).", "melt, quench and vibrations of the glass with PET-MAD, 6 runs (99 atoms): 2,179 to 2,580 s each on 4 vCPUs (AMD EPYC).", "r²SCAN relaxation of the glass in our DFT code, 6 runs (99 atoms): 121 to 336 s each on 16 vCPUs (AMD EPYC, Intel Xeon).", "levels of the glass in our DFT code, once with HSE06 and twice with dielectric-dependent PBE0, 6 runs (99 atoms): 197 to 767 s each on 16 vCPUs (AMD EPYC, Intel Xeon).", "melt and quench of the insulator on the channel with PET-MAD, 10 runs (279 atoms): 674 to 1,968 s each on 16 vCPUs (AMD EPYC, Intel Xeon).", "r²SCAN relaxation of the stack in our DFT code, 10 runs (375 atoms): 196 to 589 s each on 16 vCPUs (AMD EPYC, Intel Xeon)."]}